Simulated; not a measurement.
{"formula": "C26H22CuN8O12", "space_group": "P-1", "property": "magnetic ordering temperature, exchange couplings and magnons", "method": {"name": "r²SCAN+rVV10 fit to collinear orders' energies, with a classical Monte Carlo", "program": "The DFT code and UppASD 6.0.2", "known_error": "Our tests had too few crystals with such spins to give its error."}, "notes": ["These values belong to the calculated collinear order, which may well not be the real one, and another order would have others.", "The couplings are from the energies of collinear orders, with the relaxed crystal held. 12 runs were made, in cells of up to 138 atoms. The k-meshes have 8 to 12 points.", "The remaining notes are on the crystal's structure and ground state.", "Without a U, the gap in r²SCAN+rVV10 of a compound with moments on an open d shell can be several times too narrow.", "r²SCAN+rVV10 can choose the wrong magnetic order, or give one to a crystal that really has none."], "caution": "Some of these results are doubtful; see the notes after them.", "structure": {"cell": {"a": 7.474, "b": 8.799, "c": 11.566, "alpha": 69.51, "beta": 70.78, "gamma": 74.42}, "sites": [["Cu", "1a", 0, 0, 0], ["C", "2i", 0.0372, 0.651, 0.8208], ["C", "2i", 0.0787, 0.6955, 0.9099], ["C", "2i", 0.0651, 0.2641, 0.6922], ["C", "2i", 0.0762, 0.7927, 0.3443], ["C", "2i", 0.0811, 0.0861, 0.1967], ["C", "2i", 0.1954, 0.9185, 0.2385], ["C", "2i", 0.3135, 0.862, 0.124], ["C", "2i", 0.3682, 0.4131, 0.3015], ["C", "2i", 0.3999, 0.2384, 0.3806], ["C", "2i", 0.4149, 0.8196, 0.9375], ["C", "2i", 0.4516, 0.73, 0.583], ["C", "2i", 0.4408, 0.2543, 0.0027], ["C", "2i", 0.4814, 0.5578, 0.6516], ["O", "2i", 0.113, 0.204, 0.7923], ["O", "2i", 0.1385, 0.3872, 0.5987], ["O", "2i", 0.2634, 0.492, 0.2316], ["O", "2i", 0.3179, 0.1196, 0.4041], ["O", "2i", 0.3331, 0.815, 0.5129], ["O", "2i", 0.416, 0.4356, 0.6633], ["N", "2i", -0.0048, 0.1403, 0.1026], ["N", "2i", 0.062, 0.2092, 0.2459], ["N", "2i", 0.2622, 0.8913, 0.0178], ["N", "2i", 0.4936, 0.7766, 0.1135], ["H", "2i", -0.0057, 0.8457, 0.4231], ["H", "2i", 0.0642, 0.5349, 0.8012], ["H", "2i", 0.1299, 0.1997, 0.3124], ["H", "2i", 0.1545, 0.623, 0.9817], ["H", "2i", 0.1723, 0.6841, 0.385], ["H", "2i", 0.2411, 0.4153, 0.6223], ["H", "2i", 0.2971, 0.933, 0.282], ["H", "2i", 0.301, 0.3252, 0.0317], ["H", "2i", 0.3452, 0.9358, 0.4763], ["H", "2i", 0.4099, 0.827, 0.8437], ["H", "2i", 0.4416, 0.2739, 0.8129]], "relaxed_in": "r²SCAN+rVV10", "starting_structure": "a measured one from the Crystallography Open Database"}, "values": {"curie_temperature_K": null}, "ground_state": {"method": "r²SCAN+rVV10", "program": "dft", "energy_above_hull_meV_per_atom": 236, "magnetic_order": "ferromagnetic", "kind_of_order_is_decided_in_this_method": false}, "notes_on_the_results": {"notes": ["The fit is too poor for any of the figures below to be given as a value. Such a misfit comes from couplings of more than two spins, from orbitals that are filled differently in different orders, or from longer couplings than could be fitted.", "They are fitted to E = −Σ J e·e over pairs of unit vectors, so a positive J favours parallel spins. There are 3 couplings, out to 11.5 Å, which take in those of longer bonds. Of the couplings, 1 is too small to tell from none, and taken as none. The fit misses the energies by 0.00 meV per spin, where those energies span 0.00 meV per spin. The spins are Cu 1.0 μB, by the orders' net moments.", "No coupling reaches 0.01 meV, so its spins are as good as free, and there are no values.", "The remaining notes are on the crystal's structure and ground state.", "Its volume ends 6% smaller than in the measured structure from which it began. The calculation leaves out thermal and zero-point expansion.", "The magnetic order is undecided, since the lowest states are too close to rank with confidence. The spins lie 7.5 Å or more apart and hardly couple, so they would be paramagnetic at all but the lowest temperatures."]}, "run_times": {"this_property": ["r²SCAN+rVV10 single point, 12 runs (138 atoms, spin-polarised): from 14 s (8 k-points) to 64 s (12 k-points) on 16 vCPUs, summing to 7.2 min."]}}